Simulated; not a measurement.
{"step": "SiBr* → Br* + Si*", "face": "C49-TiSi₂(021)", "about": "Part of a network of reactions for the thermal atomic layer deposition of TiSi2 on itself. The slab was cut from the crystal at rev-vdW-DF2's lattice (a = 3.537, b = 13.585, c = 3.572 Å), and is 8.6 Å thick, with its lowest 56% of atoms held and Si outermost. In rev-vdW-DF2 it had the lowest surface energy, by only 0.1%, of 34 endings of 9 low-index faces that aren't polar, each in its smallest cell, at chemical potentials midway between those of the film's equilibria with its two neighbouring solids. In rev-vdW-DF2's tests of this slab with Cl, CO and an adatom, a finer k-mesh than the energies' moved an energy of adsorption by up to 0.010 eV (0.7%), a wider cell (where the site was the same) by 0.01 eV (0.8%), and more held layers by 0.04 eV (3.3%), where the percentages are of those energies' mean size. By rev-vdW-DF2's static energies this ending would take up more Si even at the film's Si-poor limit, so a lone fragment here binds to a face that would probably be partly covered. The solid TiSi2 of a cycle's reactions is the usual form, against which this one's static energy is -0.015 eV an atom in rev-vdW-DF2. The film is taken to be this form of the crystal, though it may grow in another, or be amorphous.", "method": "Plane-wave PAW DFT in our DFT code. rev-vdW-DF2 made the structures and vibrations, from starts that learned potentials proposed, and r²SCAN+rVV10, optB88-vdW and RPBE are single points on those structures. optB88-vdW is close kin to rev-vdW-DF2, so their agreement shows little, and RPBE has no dispersion, so it binds large fragments too weakly. A star marks what is adsorbed. Each fragment is alone in its cell on a clean face, where a film that grows is crowded and rough. Energies are electronic, with no zero-point energy unless they say so. The slab is Ti30Si60, with its lowest 50 atoms held, in a cell of 1.36 nm² by 25 Å, with a dipole correction. Its k-mesh is 2×2 shifted for structures and 3×3 for energies, which are extrapolated from a Gaussian smearing of 0.2 eV. Each energy had a search for lower electronic states. rev-vdW-DF2's also tested for a magnet, and the other methods have spin only where it found one. Wavenumbers are with the slab held still, so by the reduced mass the stretch of a bond to one of its atoms is too low, by up to about half where that atom is much the lighter. Reactants and products are each at their lowest found, and apart, from runs that aren't among those timed here. Atoms count as bonded within 1.22 times the sum of their covalent radii plus 0.1 Å, and hollows of different stacking aren't told apart.", "search": "The learned potential PET-MAD began 18 scans and 40 guesses with the bonds half made, and refined the lowest, which it also tried at 24 other places. Another learned potential climbed from 32 copies of the lowest tops. DFT tried 2 of the lowest paths, and a lower one may exist. Moves between sites and conformers are taken to be faster than the step. One calculator jumped between all these structures, which is the likely cause of any warning on its trajectory's energy.", "known_errors": ["Against 15 barriers of small molecules on Ru, Rh, Ir and NiAl, derived from measurements (three are those of functionals that match molecular beams, one of them RPBE), the mean absolute error was 0.41 eV (46% of the mean size) in rev-vdW-DF2, 0.50 (55%) in r²SCAN+rVV10, 0.35 (39%) in optB88-vdW and 0.16 (18%) in RPBE. On average rev-vdW-DF2 put the 7 from the gas 0.56 eV (77%) too low, the 5 splittings on the surface 0.29 eV (31%) too low and the 3 recombinations 0.28 eV (22%) too high. In rev-vdW-DF2, 29 differences between them of over 0.2 eV (0.87 on average) were 58% off, and 86% had the right sign. So rev-vdW-DF2 missed our pass mark (0.2 eV and 25%, with differences under 50% off and 85% right in sign). RPBE met it. Trends between faces are barely tested. No measured case had a halogen, a precursor or a large ligand, or was on Mo or a silicide.", "A random 162 steps were searched again on PET-MAD alone, about three times as hard and from another seed. In rev-vdW-DF2 its top was over 0.1 eV lower (about 14% of a typical barrier) in 24, and that much higher in 11. Only 10 of the lower ones were converged saddles that lead to the products, and those were at most 0.5 eV lower.", "As a test of the program alone, VASP made r²SCAN+rVV10 single points on the same structures for 1099 steps of smaller fragments without spin. Its barriers differed from our DFT code's by a mean 0.004 eV (0.6% of their mean size), and by at most 0.03."], "outcome": "The top is a saddle that was converged on DFT's forces, with a negative curvature along its mode. DFT relaxations from its two sides gave the structures before and after it. Those could stop at 0.05 eV/Å, so either may be a shelf and no true minimum.", "top_above_the_reactants_eV": {"rev-vdW-DF2": 0.55, "r²SCAN+rVV10": 0.64, "optB88-vdW": 0.58, "RPBE": 0.61, "range": "0.09 eV, 15% of their mean size (0.09 eV without RPBE)"}, "reaction_energy_eV": {"rev-vdW-DF2": -0.23, "r²SCAN+rVV10": -0.28, "optB88-vdW": -0.28, "RPBE": 0.01, "range": "0.29 eV, 145% of their mean size (0.05 eV without RPBE)", "signs": "too near zero to tell"}, "rates": {"about": "By transition-state theory, at kT/h over the highest in free energy of the top and the two sides, with no tunnelling, diffusion or count of equivalent paths. Where two fragments meet, a constant is per site, and is to be multiplied by both coverages. The adsorbate's atoms vibrate harmonically on a rigid slab, with imaginary modes and those under 50 cm⁻¹ raised to that, which understates the entropy of what is loosely bound.", "°C": [200, 300, 400], "forward": {"rev-vdW-DF2_zero_point_change_to_the_top_eV": -0.01, "rev-vdW-DF2_prefactor_over_the_top_at_300_°C_per_s": "1.9e+12", "log10_rate_constant_per_s": {"rev-vdW-DF2": [6.5, 7.6, 8.3], "r²SCAN+rVV10": [5.6, 6.8, 7.6], "optB88-vdW": [6.3, 7.3, 8.1], "RPBE": [5.9, 7.0, 7.8], "range": [0.9, 0.8, 0.7], "range_without_RPBE": [0.9, 0.8, 0.7]}}, "backward": {"rev-vdW-DF2_zero_point_change_to_the_top_eV": -0.01, "rev-vdW-DF2_prefactor_over_the_top_at_300_°C_per_s": "2.0e+12", "log10_rate_constant_per_s": {"rev-vdW-DF2": [4.1, 5.5, 6.5], "r²SCAN+rVV10": [2.6, 4.3, 5.5], "optB88-vdW": [3.3, 4.9, 6.0], "RPBE": [5.9, 7.0, 7.8], "range": [3.3, 2.7, 2.3], "range_without_RPBE": [1.5, 1.2, 1.0]}}}, "in_rev-vdW-DF2": {"apart": {"SiBr*": "Si to 4 Si and 2 Ti", "Br*": "Br to 1 Si and 1 Ti", "Si*": "Si to 2 Si and 2 Ti"}, "along_the_path": {"before": {"eV_against_the_top_on_the_structures_mesh": -0.55, "parting_Si1–Br2_Å": 2.26, "bonded": "Si to 4 Si and 2 Ti"}, "top": {"eV_against_the_top_on_the_structures_mesh": 0.0, "parting_Si1–Br2_Å": 2.79, "bonded": "Si to 4 Si and 2 Ti; Br to 1 Si"}, "after": {"eV_against_the_top_on_the_structures_mesh": -0.13, "parting_Si1–Br2_Å": 3.66, "bonded": "Si to 4 Si and 2 Ti; Br to 1 Si"}}, "at_the_top": {"bonds_to_the_slab_Å": {"Si1–Si(s)": [2.55, 2.55, 2.61, 2.67], "Si1–Ti(s)": [2.63, 2.63], "Br2–Si(s)": [2.5]}, "own_bonds_Å": {"Si1–Br2": 2.79}, "bader_charge_e": -0.59, "bader_charges_e": {"Si1": -0.09, "Br2": -0.5}, "work_function_eV": {"clean": 4.95, "with_it": 4.99}, "d_band_centre_of_the_bonded_atoms_when_clean_eV": 1.01, "largest_move_of_a_slab_atom_Å": 0.14, "wavenumbers_cm-1": "50i 40 119 178 207 235", "structure_Å": "Si1 0.00 0.00 0.55; Br2 1.30 1.49 2.52; Si(s) -0.57 -0.65 -1.97; Ti(s) -0.71 1.90 -1.12; Ti(s) 1.98 -0.43 -1.12; Si(s) -2.37 -0.12 -0.36; Si(s) 0.22 -2.37 -0.36; Si(s) 1.69 1.94 0.09"}}, "run_times": ["a search for a fragment's poses with the learned potential PET-MAD (92 atoms): 157 s on 16 vCPUs (Intel Xeon).", "a search for a step's saddles with the learned potential PET-MAD (92 atoms): 320 s on 16 vCPUs (AMD EPYC).", "rev-vdW-DF2 search for a saddle and its ends in our DFT code, with the learned potential PET-MAD choosing the steps (92 atoms): 554 s on 16 vCPUs (Intel Xeon).", "rev-vdW-DF2 relaxation of a slab in our DFT code (90 atoms): 52 s on 16 vCPUs (Intel Xeon).", "rev-vdW-DF2 single point on a slab in our DFT code, with a search for lower electronic states, 3 runs (90 to 92 atoms): 31 to 283 s each on 16 vCPUs (AMD EPYC, Intel Xeon).", "r²SCAN+rVV10 single point on a slab in our DFT code, with a search for lower electronic states, 2 runs (90 to 92 atoms): 119 to 184 s each on 16 vCPUs (AMD EPYC, Intel Xeon).", "optB88-vdW single point on a slab in our DFT code, with a search for lower electronic states, 2 runs (90 to 92 atoms): 33 to 57 s each on 16 vCPUs (AMD EPYC).", "RPBE single point on a slab in our DFT code, with a search for lower electronic states, 2 runs (90 to 92 atoms): 40 to 44 s each on 16 vCPUs (AMD EPYC).", "searches for saddles and their ends with a learned potential, and not DFT (92 atoms): 11 s on one shared H100.", "rev-vdW-DF2 force constants of an adsorbate by finite differences in our DFT code (92 atoms): 353 s on 16 vCPUs (Intel Xeon)."]}